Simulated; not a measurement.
{"formula": "KNa2YSi6O15", "space_group": "Imma", "property": "relaxed structure and formation energy", "method": {"name": "r²SCAN", "program": "dft", "known_error": "On oxides and halides in our tests, it missed measured formation enthalpies by 0.07 eV per atom and volumes by 1% on average. Its competing phases and elements may have used any of our builds. Put on one zero, their energies agreed within 0.13 meV per atom in nine of ten, but about one magnetic run in fifty ended in another state."}, "notes": ["A learned potential took the relaxation's first steps, and DFT finished it. No distortion of lower symmetry was looked for, except any that an order of spins or orbitals brings, so the crystal may be unstable against one.", "The hull is built from a list of measured and predicted phases of these elements, in the same method. Most of those were relaxed by a learned potential and then loosely by DFT, which in a few left the potential's cell as it was.", "In our tests the cohesive energies of 22 transition metals missed by 0.4 eV per atom on average, and a compound carries its elements' errors in proportion.", "A label such as Si1 counts that element's sites, in the structure's order.", "Our list of phases has no other structure of this formula, so none was compared.", "The gap in r²SCAN is typically 20 to 30% too narrow, by our tests."], "structure": {"cell": {"a": 8.567, "b": 14.973, "c": 10.611}, "sites": [["K", "4e", 0, 0.25, 0.1803], ["Na", "8g", 0.25, 0.508, 0.25], ["Y", "4a", 0, 0, 0], ["Si", "8h", 0, 0.15, 0.7154], ["Si", "16j", 0.1722, 0.1456, 0.4686], ["O", "4e", 0, 0.25, 0.7749], ["O", "8h", 0, 0.0724, 0.8163], ["O", "8h", 0, 0.1202, 0.408], ["O", "8i", 0.2043, 0.25, 0.429], ["O", "16j", 0.1526, 0.1391, 0.6218], ["O", "16j", 0.1906, 0.0862, 0.0847]], "relaxed_in": "r²SCAN", "before_relaxation": {"source": "a calculated one from the Materials Project", "space_group": "Imma", "cell": {"a": 8.654, "b": 15.133, "c": 10.75}, "sites": [["K", "4e", 0, 0.25, 0.18], ["Na", "8g", 0.25, 0.5066, 0.25], ["Y", "4a", 0, 0, 0], ["Si", "8h", 0, 0.15, 0.7159], ["Si", "16j", 0.172, 0.1459, 0.4701], ["O", "4e", 0, 0.25, 0.775], ["O", "8h", 0, 0.0726, 0.8167], ["O", "8h", 0, 0.1212, 0.409], ["O", "8i", 0.2059, 0.25, 0.4307], ["O", "16j", 0.1525, 0.1389, 0.6227], ["O", "16j", 0.1911, 0.0864, 0.0832]]}}, "values": {"formation_energy_eV_per_atom": -3.005, "energy_above_hull_meV_per_atom": 0, "cohesive_energy_eV_per_atom": 6.12, "band_gap_eV": 5.6, "gap_is_direct": false, "least_direct_gap_eV": 5.75, "density_g_per_cm3": 2.84, "volume_Å3_per_atom": 13.61, "magnetic_order": "none", "dimensions_of_bonding": 3, "is_polar": false, "nearest_neighbours_Å": {"Si–O": 1.58, "Y–O": 2.23, "Na–O": 2.31, "K–O": 2.79}, "neighbours": {"K": "10 O at 2.79 to 3.17 Å", "Na": "6 O (2 at 2.31, 2 at 2.45 and 2 at 2.53 Å)", "Y": "6 O (2 at 2.23 and 4 at 2.27 Å) [YO₆ octahedron, angles 86 to 94°]", "Si1 and Si2": "4 O at 1.58 to 1.65 Å [SiO₄ tetrahedron, angles 105 to 115°]", "O1": "2 Si at 1.63 Å (134° apart)", "O2": "1 Si at 1.58 Å, 1 Y at 2.23 Å and 2 Na at 2.45 Å", "O3": "2 Si at 1.65 Å (126° apart) and 1 K at 3.10 Å", "O4": "2 Si at 1.64 Å (144° apart) and 2 K at 2.79 and 3.17 Å", "O5": "2 Si at 1.64 and 1.65 Å (132° apart) and 1 Na at 2.53 Å", "O6": "1 Si at 1.58 Å, 1 Y at 2.27 Å, 1 Na at 2.31 Å and 1 K at 3.12 Å"}, "shortest_distances_of_other_pairs_Å": {"Si–Si": 2.95, "Na–Si": 3.04, "Na–Y": 3.41, "Y–Si": 3.57, "K–Si": 3.58}, "lowest_mixture_of_other_formulas": [{"formula": "Na3YSi6O15", "space_group": "C2/m", "share_of_atoms": 0.667, "formation_energy_eV_per_atom": -2.981, "structure_is_from": "the Materials Project"}, {"formula": "K3YSi6O15", "space_group": "Imma", "share_of_atoms": 0.333, "formation_energy_eV_per_atom": -2.992, "structure_is_by_analogy": true}], "energy_above_that_mixture_meV_per_atom": -21}, "measured": ["Measured: volume 13.60 Å³/atom (diffraction)."], "notes_on_the_results": {"notes": ["Through its 6 O, Na shares edges with 2 Y and 2 Si, and corners with 2 Na (Na–O–Na 122°) and 4 Si. Through its 6 O, Y shares edges with 4 Na, and corners with 6 Si. Through its 4 O, Si1 shares edges with 2 Na, and corners with 1 Y and 3 Si (Si–O–Si 132 to 134°). Through its 4 O, Si2 shares corners with 2 Na, 1 Y and 3 Si (Si–O–Si 126 to 144°). That count leaves out K.", "The formation energy is relative to bcc K, bcc Na, hcp Y (ferromagnetic in r²SCAN, unlike the real metal; the moments lower that metal by about 40 meV per Y atom), diamond Si and O₂ molecules.", "The relaxed crystal is itself among the listed phases, one from the Materials Project, and the Materials Project or the COD lists a sample in its space group.", "No moments survive from a start with parallel spins.", "The band gap is indirect, from a point near k = (0.46, 0, 0) to Γ. The least direct gap lies at a point near k = (0.11, 0, 0). Here k is in the reciprocal axes of the conventional cell."]}, "run_times": {"relaxation_and_ground_state": ["The learned potential PET-MAD, first guess at the structure, which DFT may not use (50 atoms): 18 s on 4 vCPUs (Intel Xeon).", "r²SCAN single point, 2 runs (50 atoms): 14 s (16 k-points, spin-polarised) and 15 s (72 k-points) on 16 vCPUs (AMD EPYC).", "r²SCAN relaxation (50 atoms, 16 k-points, 6 steps): 16 s on 16 vCPUs (AMD EPYC).", "r²SCAN single point with band energies, 3 runs (50 atoms, 16 k-points): from 11 s (bands at 11 k-points) to 24 s (bands at 47 k-points) on 16 vCPUs (AMD EPYC), summing to 47 s.", "Together these used 26 vCPU-minutes."]}}